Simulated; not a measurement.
{"title": "First ligand exchange, on hydroxylated monoclinic HfO₂(-111), with 2.3 terminal OH and 2.3 bridging OH per nm²: SiH₄ binds at O–H and loses H as H₂", "sort": "first ligand exchange", "process": "Steps of this sort occur in a precursor's half-cycle of atomic layer deposition. These molecules and this surface are one of many combinations that were calculated for comparison, and need not be a working process.", "equation": "O–H* + SiH₄ → O–SiH₃* + H₂", "notation": "A star marks what is bound to the surface.", "surface": "hydroxylated monoclinic HfO₂(-111), with 2.3 terminal OH and 2.3 bridging OH per nm²", "molecules": ["SiH₄, silane", "H₂, hydrogen"], "series": [{"series": "on several surfaces: SiH₄ binds at X–H and loses H as H₂", "what_changes": "the surface", "here": "hydroxylated monoclinic HfO₂(-111), with 2.3 terminal OH and 2.3 bridging OH per nm²"}, {"series": "on hydroxylated monoclinic HfO₂(-111), with 2.3 terminal OH and 2.3 bridging OH per nm²: MH₄ binds at O–H and loses H as H₂", "what_changes": "the central atom M", "here": "Si"}, {"series": "on hydroxylated monoclinic HfO₂(-111), with 2.3 terminal OH and 2.3 bridging OH per nm²: SiL₄ binds at O–H and loses L as HL", "what_changes": "the ligand L", "here": "H"}, {"series": "on hydroxylated monoclinic HfO₂(-111), with 2.3 terminal OH and 2.3 bridging OH per nm²: a precursor of Si binds at O–H and loses H as H₂", "what_changes": "the rest of the precursor", "here": "SiH₄"}], "method": {"slab": "The slab was cut from the bulk crystal, with 3 trilayers, of which the lowest is held. Water was split on it, at places that were sought with the learned potential PET-MAD and ranked in r²SCAN+rVV10. Its back has the same ending, which is held too. The cell has r²SCAN+rVV10's own lattice constants. A terminal OH can lean over to bridge two Hf at almost no change of energy, so an adsorbate can move it. On the like face of ZrO₂ every OH is bridging. For this record DFT relaxed all but the 45 held atoms of the slab's 126 (Hf₃₆H₁₂O₇₈), in a periodic cell of 11.87 by 12.09 Å at 114° (1.31 nm²) that is 27.5 Å high. Any DFT that went into making the slab beforehand, as for its lattice constants, was done in our DFT code, another plane-wave PAW code.", "dft": "Plane-wave PAW DFT in VASP 6.6.1, with a cutoff of 500 eV, the Γ point alone, Gaussian smearing of 0.01 eV and a dipole correction. Each gas is one molecule in a box, at the same cutoff. The PAW datasets are VASP's H_GW, Hf_sv_GW, O_GW_new and Si, whose projectors are applied in real space on slabs. Structures were converged on r²SCAN+rVV10's own forces, to 0.03 eV/Å unless a doubt says otherwise, by our optimiser, in which a learned potential only chooses the next point, or for some of this step's minima by a preconditioned L-BFGS on DFT's forces alone. Each energy is then a single point from a fresh start, with its total moment held at a whole number. Where a closed shell on a slab had orbitals that polarise easily, or a narrow gap, a start with opposed moments was tried too, and a triplet if that won, if the gap was narrow or, in r²SCAN+rVV10, if one atom had filled and empty levels close together. A molecule with a small gap was tried at other total moments. Other methods began from r²SCAN+rVV10's moments, and on a slab kept an open shell's total. The lowest state is given, and that search can miss a lower one. The values in HSE06-D3(BJ), rev-vdW-DF2 and RPBE are such single points on r²SCAN+rVV10's structures, and not those methods' own minima or saddles. RPBE has no dispersion term, so can put a state that dispersion binds, as it does a large adsorbed molecule, far too high. Short launches in RPBE start each run, seed its spins, and print the charges of r²SCAN+rVV10's orbitals, which they then hold still. Their energies and forces, of which VASP can warn, aren't used.", "search": "Paths were searched with the potential PET-MAD (PET-MAD-S 1.6, learned from r²SCAN without spin), with D3(BJ) added. From 16 choices of reacting atoms it relaxed 281 poses with the bonds half made, tried to climb from 45 of them to saddles, and drove the bonds from 20 other starts, and found 42 paths, repeats included. The choices were of these sorts: at an OH bonded to one Hf, with that group's own hydrogen; at an OH bonded to two Hf, with that group's own hydrogen; at an OH bonded to two Hf, with the proton of a neighbour, an OH bonded to one Hf; at an OH bonded to one Hf, with the proton of a neighbour, an OH bonded to two Hf; at an O atom bonded to three Hf, with the proton of a neighbour, an OH bonded to two Hf; at an O atom bonded to three Hf, with the proton of a neighbour, an OH bonded to one Hf. A second learned potential made 176 further searches for saddles and relaxed 200 poses of the adsorbed gas. 10 of the lowest paths were then tried in DFT. The record gives one that runs downhill from the gas if there is one, and otherwise the lowest, preferring those without side reactions. Each saddle has a negative curvature in DFT, and was followed down on both sides. A lower path, or another reaction altogether, may exist. Any barrier between the gas and the path's start wasn't searched for in DFT.", "zero_point_terms": "They are harmonic, from the vibrations of 8 atoms at and around the reacting bonds, with all the others held. Each is for r²SCAN+rVV10's own states, and needn't suit a method whose value is between others. DFT's are from central differences of 0.03 Å, which soften the turning of an X–H, so that a free H₂'s or HF's reads up to about 200i cm⁻¹. "}, "known_errors": ["This sort of step missed our check against measurements. Against 4 measured apparent activation energies, of silanes with silica's OH and of water with Al–CH₃, with zero-point terms added, r²SCAN+rVV10 was off by 0.27 eV on average (31% of their mean size), and too low in 2. On the same structures the error was 0.26 eV (30%) in HSE06-D3(BJ), 0.28 eV (33%) in rev-vdW-DF2, 0.48 eV (56%) in RPBE. Of 5 differences over 0.3 eV between those cases, r²SCAN+rVV10 had the right sign in 3, and was off by 0.45 eV (55%) on average. One reference was measured in supercritical CO₂, and one is our slope through two measured rates. No barrier of a metal precursor, or on a nitride, was checked. As a rough test of energies, one molecule's ligand exchanges in r²SCAN+rVV10 released this share of a whole cycle's measured heat, which includes the film's condensation: 72% for Al₂O₃. These checks, and any counts of repeated searches, are from calculations in our DFT code, another code. On our DFT code's structures for 81 cases, VASP's barriers and energies differed from that code's by a mean 0.016 eV in r²SCAN+rVV10 (1.4% of their mean size), by 0.009 eV or less in HSE06-D3(BJ) and RPBE (under 1%), and by 0.031 eV in rev-vdW-DF2 (3%). In the 38 quickest of 64 cases that were repeated whole, r²SCAN+rVV10's values differed by a median 0.013 eV (1%). But three of those searches ended with another path or site, and had values up to fourfold, or 1.5 eV, apart.", "In 97 random steps of this kind, searched with one potential, a second search with twice the tries found a path more than 0.1 eV lower, or one with no barrier, in 16, where barriers averaged 0.9 eV. Three slower ones hadn't ended, and neither search can find a mechanism that wasn't among its routes.", "In our DFT code, a finer k-mesh moved barriers and reaction energies by under 0.01 eV on average (under 1%), and by 0.17 eV at most.", "Energies are electronic ones, extrapolated to no smearing, with no zero-point, thermal or entropy terms and no spin–orbit coupling. They hold for this slab and coverage, and the slab's size wasn't varied for this case."], "doubts": ["Some of these results are doubtful; see the notes after them."], "reacting_bonds": {"site_and_mechanism": "at an OH bonded to one Hf, with that group's own hydrogen", "bonds_to_form": ["H124–H129", "Si127–O121"], "bonds_to_break": ["O121–H124", "Si127–H129"]}, "outcome": "Two saddles were found on the path.", "values": [{"quantity": "barrier", "definition": "The energy of saddle 1 less that of the adsorbed complex. It's the path's largest rise from a minimum to a later saddle. The path itself starts 0.07 eV above the latter, and no barrier between those two was calculated. In HSE06-D3(BJ) and RPBE, another of the path's saddles or minima gives a larger value, which is the one given.", "eV": {"r²SCAN+rVV10": 0.58, "HSE06-D3(BJ)": 0.6, "rev-vdW-DF2": 0.58, "RPBE": 0.6}, "agreement": "The slab's 3 methods with dispersion span 0.02 eV, or 3% of r²SCAN+rVV10's value.", "zero_point_term_to_add_eV": {"r²SCAN+rVV10": -0.01}}, {"quantity": "saddle's energy from the gas", "definition": "The energy of saddle 1 less that of the reactants apart. It's negative where the saddle lies below the gas's level. In HSE06-D3(BJ) and RPBE, another of the path's saddles or minima gives a larger value, which is the one given.", "eV": {"r²SCAN+rVV10": 0.01, "HSE06-D3(BJ)": -0.12, "rev-vdW-DF2": 0.25, "RPBE": 1.16}, "agreement": "The slab's 3 methods with dispersion disagree on the sign, and span 0.37 eV.", "zero_point_term_to_add_eV": {"r²SCAN+rVV10": 0.1}}, {"quantity": "reverse barrier", "definition": "The energy of saddle 1 less that of the path's end. It's the largest such rise on the way back from the path's end. In HSE06-D3(BJ) and RPBE, another of the path's saddles or minima gives a larger value, which is the one given.", "eV": {"r²SCAN+rVV10": 1.19, "HSE06-D3(BJ)": 1.06, "rev-vdW-DF2": 1.29, "RPBE": 1.48}, "agreement": "The slab's 3 methods with dispersion span 0.23 eV, or 19% of r²SCAN+rVV10's value.", "zero_point_term_to_add_eV": {"r²SCAN+rVV10": 0.12}}, {"quantity": "largest rise", "definition": "Each method's own largest rise from one state to a later one, between the reactants and the products, among the states that it calculated. In r²SCAN+rVV10 it's from the adsorbed complex to saddle 1.", "eV": {"r²SCAN+rVV10": 0.58, "HSE06-D3(BJ)": 0.6, "rev-vdW-DF2": 0.58, "RPBE": 1.16}, "agreement": "The slab's 3 methods with dispersion span 0.02 eV, or 3% of r²SCAN+rVV10's value.", "zero_point_term_to_add_eV": {"r²SCAN+rVV10": -0.01}}, {"quantity": "adsorption energy", "definition": "The energy of the adsorbed complex less that of the reactants apart. It's negative where the gas binds. Places near the reacting sites were searched, and DFT also began from the lowest pose of a separate search over the whole face.", "eV": {"r²SCAN+rVV10": -0.57, "HSE06-D3(BJ)": -0.73, "rev-vdW-DF2": -0.33, "RPBE": 0.56}, "agreement": "The slab's 3 methods with dispersion agree on the sign, and span 0.40 eV, or 70% of r²SCAN+rVV10's value. RPBE, without dispersion, has the opposite sign to r²SCAN+rVV10.", "zero_point_term_to_add_eV": {"r²SCAN+rVV10": 0.11}}, {"quantity": "reaction energy", "definition": "The energy of the products apart less that of the reactants apart. It's negative where the step releases energy. The surface after was relaxed from this path's end, and may not be in its lowest form.", "eV": {"r²SCAN+rVV10": -1.09, "HSE06-D3(BJ)": -1.09, "rev-vdW-DF2": -1.0, "RPBE": -0.49}, "agreement": "The slab's 3 methods with dispersion agree on the sign, and span 0.09 eV, or 8% of r²SCAN+rVV10's value. RPBE, without dispersion, has the same sign as r²SCAN+rVV10.", "zero_point_term_to_add_eV": {"r²SCAN+rVV10": -0.13}}, {"quantity": "reaction energy to the lowest product found", "definition": "The same equation's energy, to the lowest product of a separate search over sites and conformers, which a learned potential proposed and DFT relaxed. No path to that product was calculated. This case's series take this value. Its route or site, before it relaxed: at an O atom bonded to three Hf, with the proton of a neighbour, an OH bonded to one Hf. In it O109 is bonded to Si127, Hf100, Hf107 and Hf97; O121 is bonded to Si127 and Hf97; Si127 is bonded to H129, H131, O121, O109, H130 and Hf97. It's the lower of the two in r²SCAN+rVV10, but in rev-vdW-DF2 and RPBE the product of the plain reaction energy lies lower.", "eV": {"r²SCAN+rVV10": -1.22, "HSE06-D3(BJ)": -1.3, "rev-vdW-DF2": -0.96, "RPBE": -0.23}, "agreement": "The slab's 3 methods with dispersion agree on the sign, and span 0.34 eV, or 28% of r²SCAN+rVV10's value. RPBE, without dispersion, has the same sign as r²SCAN+rVV10."}, {"quantity": "reaction energy before anything leaves", "definition": "The energy of the path's end less that of the reactants apart.", "eV": {"r²SCAN+rVV10": -1.18, "HSE06-D3(BJ)": -1.18, "rev-vdW-DF2": -1.04, "RPBE": -0.32}, "agreement": "The slab's 3 methods with dispersion agree on the sign, and span 0.14 eV, or 12% of r²SCAN+rVV10's value. RPBE, without dispersion, has the same sign as r²SCAN+rVV10.", "zero_point_term_to_add_eV": {"r²SCAN+rVV10": -0.02}}, {"quantity": "desorption energy of what leaves", "definition": "The energy of the products apart less that of the path's end. It includes the surface's relaxation afterwards, and no barrier to it was searched for.", "eV": {"r²SCAN+rVV10": 0.09, "HSE06-D3(BJ)": 0.09, "rev-vdW-DF2": 0.04, "RPBE": -0.17}, "agreement": "The slab's 3 methods with dispersion agree on the sign, and span 0.05 eV. RPBE, without dispersion, has the opposite sign to r²SCAN+rVV10.", "zero_point_term_to_add_eV": {"r²SCAN+rVV10": -0.11}}], "rate_constants": {"about": "log₁₀ of rates in s⁻¹ over one saddle at one site, by harmonic transition-state theory. Each takes its method's energies, and r²SCAN+rVV10's quantum vibrations of the atoms that the zero-point terms cover, with those under 50 cm⁻¹ raised to that. The spread is that of the methods with dispersion. It isn't the whole error, since tunnelling, other paths, anharmonic motion and the other atoms' entropy are left out. None is given where a barrier is too low for the theory, or from a molecule that the method binds by under 3kT. They haven't been checked against measurements, and aren't rates of growth or etching.", "tables": [{"of": "From the gas over saddle 1. It's for a free site and an ideal gas at 1 Torr, and holds while adsorbed molecules mostly desorb again. None is given where they would mostly fill the site. In HSE06-D3(BJ) and RPBE another saddle or minimum gives a larger rise, so there the step is probably slower. ", "rates": [{"celsius": 100, "log10_per_second": {"r²SCAN+rVV10": -0.1, "HSE06-D3(BJ)": 2.4, "rev-vdW-DF2": -3.3, "RPBE": -14.5}, "spread_in_decades": 5.7}, {"celsius": 200, "log10_per_second": {"r²SCAN+rVV10": 0.2, "HSE06-D3(BJ)": 2.1, "rev-vdW-DF2": -2.4, "RPBE": -11.2}, "spread_in_decades": 4.5}, {"celsius": 300, "log10_per_second": {"r²SCAN+rVV10": 0.3, "HSE06-D3(BJ)": 1.9, "rev-vdW-DF2": -1.7, "RPBE": -9.0}, "spread_in_decades": 3.6}, {"celsius": 400, "log10_per_second": {"r²SCAN+rVV10": 0.5, "HSE06-D3(BJ)": 1.8, "rev-vdW-DF2": -1.3, "RPBE": -7.5}, "spread_in_decades": 3.1}]}, {"of": "From the adsorbed complex over saddle 1. The molecule can desorb instead, so this doesn't rank gases by how readily they react. In HSE06-D3(BJ) and RPBE another saddle or minimum gives a larger rise, so there the step is probably slower.", "rates": [{"celsius": 100, "log10_per_second": {"r²SCAN+rVV10": 5.1, "HSE06-D3(BJ)": 5.4, "rev-vdW-DF2": 5.1, "RPBE": null}, "spread_in_decades": 0.3}, {"celsius": 200, "log10_per_second": {"r²SCAN+rVV10": 6.8, "HSE06-D3(BJ)": 7.0, "rev-vdW-DF2": 6.8, "RPBE": null}, "spread_in_decades": 0.2}, {"celsius": 300, "log10_per_second": {"r²SCAN+rVV10": 7.9, "HSE06-D3(BJ)": 8.1, "rev-vdW-DF2": 7.9, "RPBE": null}, "spread_in_decades": 0.2}, {"celsius": 400, "log10_per_second": {"r²SCAN+rVV10": 8.7, "HSE06-D3(BJ)": 8.8, "rev-vdW-DF2": 8.7, "RPBE": null}, "spread_in_decades": 0.1}]}]}, "notes": ["Where two minima follow each other on the path, the saddle between them wasn't located. They can differ in conformation or in bonding.", "The first search's path had its top at +0.01 eV from the reactants apart in r²SCAN+rVV10, and a saddle at which none of the step's bonds was clearly changing. So the search was repeated from another seed. That gave a path whose saddles and end reach -0.03 eV, and whose last energy, with any further reactions, is -1.09 eV. It was less sound or not clearly better, so this record gives the first. The first's last energy is -1.09 eV.", "HSE06-D3(BJ)'s exact exchange is on VASP's coarser grid (PRECFOCK = Fast). "], "states": {"about": "All of these are r²SCAN+rVV10's, unless a key names another method. An atom's number is its place in the cell, and a bonded neighbour is any atom within about 1.3 times the sum of the covalent radii, which at a saddle can be a mere contact. Energies count from the surface before the step, with any arriving gas far away. An imaginary wavenumber is from DFT's curvature along a direction that the optimiser's model gave, so its size is roughly a lower limit. Stiff vibrations are the harmonic ones above 1300 cm⁻¹, of the atoms around the reacting bonds alone. A slab's gap and edges are those of the whole thin slab at its k-points, surface states and underside included, so they aren't the material's own. Where a molecule has no bound empty level, its LUMO is a state of its box. The dipole is the whole cell's, and is positive where its positive end is on top. Bader's charges are from VASP's smooth valence density, in basins that critic2 found, and in tests lay up to 0.23 e from those of our DFT code (about 6% of Si's, and 10% of H's). ", "in_order": [{"state": "the surface before the step", "is": "a minimum", "lengths_Å": {"O121–H124": 0.96}, "stiff_vibrations_per_cm": [3812], "bonded_neighbours_Å": {"O121": "H124 0.96, Hf97 2.04", "H124": "O121 0.96"}, "bader_charges_e": {"O121": -1.29, "H124": 0.61}, "gap_eV": {"r²SCAN+rVV10": 4.84, "HSE06-D3(BJ)": 5.93}, "band_edges_from_the_vacuum_eV": {"r²SCAN+rVV10": {"highest_filled": -7.02, "lowest_empty": -2.18}, "HSE06-D3(BJ)": {"highest_filled": -7.75, "lowest_empty": -1.82}}, "dipole_e_Å": 0.01}, {"state": "the arriving gas", "is": "a molecule of SiH₄", "lengths_Å": {"Si127–H129": 1.48}, "stiff_vibrations_per_cm": [2233, 2242, 2243, 2244], "bonded_neighbours_Å": {"Si127": "H128 1.48, H130 1.48, H129 1.48, H131 1.48", "H129": "Si127 1.48"}, "bader_charges_e": {"Si127": 2.6, "H129": -0.65}, "homo_lumo_gap_eV": {"r²SCAN+rVV10": 8.76, "HSE06-D3(BJ)": 9.01}}, {"state": "the adsorbed complex", "is": "a minimum off the path, the lowest that was found with the gas whole, which may lie at another site", "energy_eV": -0.57, "lengths_Å": {"Si127–H129": 1.47, "Si127–O109": 1.71, "H128–Hf107": 2.06}, "stiff_vibrations_per_cm": [1319, 1331, 1669, 2158, 2257, 3680], "bonded_neighbours_Å": {"Hf107": "O96 2.00, O83 2.08, O85 2.14, O116 2.15, O114 2.17, O109 2.30, H128 2.06", "O109": "Si127 1.71, Hf100 2.25, Hf107 2.30, Hf97 2.38", "Si127": "H129 1.47, H131 1.49, H130 1.61, H128 1.72, O109 1.71", "H128": "Si127 1.72, Hf107 2.06", "H129": "Si127 1.47"}, "bader_charges_e": {"Hf107": 2.61, "O109": -1.52, "Si127": 2.77, "H128": -0.65, "H129": -0.61, "sum over the atoms from the gas": 0.18}, "gap_eV": {"r²SCAN+rVV10": 4.54, "HSE06-D3(BJ)": 5.44}, "dipole_e_Å": -0.08, "other_bonds_since_the_reactants": "Hf100–H130, Hf107–H128 and O109–Si127 formed"}, {"state": "the path's start", "is": "a minimum", "energy_eV": -0.5, "lengths_Å": {"H124–H129": 2.9, "Si127–O121": 1.92, "O121–H124": 0.96, "Si127–H129": 1.71}, "other_bonds_since_the_reactants": "Hf100–H131, Hf107–H129 and O109–Si127 formed"}, {"state": "saddle 1", "is": "a saddle", "energy_eV": 0.01, "lengths_Å": {"H124–H129": 3.39, "Si127–O121": 1.81, "O121–H124": 0.96, "Si127–H129": 2.59}, "angles_deg": {"O121–H124–H129": 48, "Si127–H129–H124": 45, "H124–O121–Si127": 116, "H129–Si127–O121": 79}, "stiff_vibrations_per_cm": [1349, 1631, 1864, 1994, 2298, 3795], "bonded_neighbours_Å": {"O121": "H124 0.96, Si127 1.81, Hf97 2.17", "H124": "O121 0.96", "Si127": "H128 1.47, H130 1.52, H131 1.56, O121 1.81, O109 1.82", "H129": "Hf107 1.86"}, "bader_charges_e": {"O121": -1.44, "H124": 0.66, "Si127": 2.84, "H129": -0.53}, "gap_eV": {"r²SCAN+rVV10": 3.39, "HSE06-D3(BJ)": 4.26}, "dipole_e_Å": -0.12, "other_bonds_since_the_reactants": "Hf100–H131, Hf107–H129 and O109–Si127 formed"}, {"state": "intermediate 1", "is": "a minimum", "energy_eV": -0.2, "lengths_Å": {"H124–H129": 3.34, "Si127–O121": 1.86, "O121–H124": 0.96, "Si127–H129": 2.67}, "other_bonds_since_the_reactants": "Hf100–H131, Hf107–H129 and O109–Si127 formed"}, {"state": "intermediate 2", "is": "a minimum", "energy_eV": -0.24, "lengths_Å": {"H124–H129": 2.01, "Si127–O121": 1.85, "O121–H124": 0.97, "Si127–H129": 2.59}, "other_bonds_since_the_reactants": "Hf100–H131, Hf107–H129 and O109–Si127 formed"}, {"state": "saddle 2", "is": "a saddle", "energy_eV": -0.03, "lengths_Å": {"H124–H129": 1.0, "Si127–O121": 1.79, "O121–H124": 1.26, "Si127–H129": 2.64}, "angles_deg": {"O121–H124–H129": 163, "Si127–H129–H124": 51, "H124–O121–Si127": 89, "H129–Si127–O121": 57}, "imaginary_wavenumber_per_cm": 833, "stiff_vibrations_per_cm": [1347, 1435, 1517, 1557, 1711, 2085, 2262], "bonded_neighbours_Å": {"O121": "H124 1.26, Si127 1.79, Hf97 2.10", "H124": "H129 1.00, O121 1.26", "Si127": "H128 1.47, H130 1.51, H131 1.63, O109 1.75, O121 1.79", "H129": "H124 1.00, Hf107 2.02"}, "bader_charges_e": {"O121": -1.38, "H124": 0.41, "Si127": 2.86, "H129": -0.43}, "gap_eV": {"r²SCAN+rVV10": 4.18, "HSE06-D3(BJ)": 5.11}, "dipole_e_Å": -0.17, "other_bonds_since_the_reactants": "Hf100–H131, Hf107–H129 and O109–Si127 formed"}, {"state": "the path's end", "is": "a minimum", "energy_eV": -1.18, "lengths_Å": {"H124–H129": 0.76, "Si127–O121": 1.62, "O121–H124": 4.05, "Si127–H129": 3.42}, "stiff_vibrations_per_cm": [2042, 2208, 2236, 4193], "bonded_neighbours_Å": {"O121": "Si127 1.62, Hf97 2.08", "H124": "H129 0.76", "Si127": "H128 1.48, H130 1.48, H131 1.51, O121 1.62", "H129": "H124 0.76"}, "bader_charges_e": {"O121": -1.5, "H124": 0.01, "Si127": 2.79, "H129": 0.0}, "gap_eV": {"r²SCAN+rVV10": 4.84, "HSE06-D3(BJ)": 5.94}, "dipole_e_Å": 0.01}, {"state": "the surface after the step", "is": "a minimum", "lengths_Å": {"Si127–O121": 1.63}, "stiff_vibrations_per_cm": [2026, 2194, 2207], "bonded_neighbours_Å": {"O121": "Si127 1.63, Hf97 2.07", "Si127": "H130 1.48, H128 1.48, H131 1.51, O121 1.63"}, "bader_charges_e": {"O121": -1.5, "Si127": 2.79}, "gap_eV": {"r²SCAN+rVV10": 4.81, "HSE06-D3(BJ)": 5.91}, "band_edges_from_the_vacuum_eV": {"r²SCAN+rVV10": {"highest_filled": -7.11, "lowest_empty": -2.3}, "HSE06-D3(BJ)": {"highest_filled": -7.84, "lowest_empty": -1.93}}, "dipole_e_Å": -0.07}, {"state": "the leaving gas", "is": "a molecule of H₂", "lengths_Å": {"H124–H129": 0.74}, "stiff_vibrations_per_cm": [4378], "bonded_neighbours_Å": {"H124": "H129 0.74", "H129": "H124 0.74"}, "bader_charges_e": {"H124": -0.03, "H129": 0.03}, "homo_lumo_gap_eV": {"r²SCAN+rVV10": 10.87, "HSE06-D3(BJ)": 11.47}}]}, "structures": {"about": "Positions in Å of the reacting groups and the atoms that hold them, with the vacuum along +z. The slab is periodic in its plane, so two bonded atoms may be printed a cell apart. The minima and saddles are r²SCAN+rVV10's.", "the path's start": "Hf97 8.25 9.34 14.69; Hf100 10.75 6.80 14.90; Hf107 11.28 10.93 15.15; O109 10.35 8.91 15.33; O121 8.46 9.15 16.76; H124 7.93 9.44 17.51; Si127 10.31 8.80 17.17; H128 11.77 8.56 17.34; H129 10.59 10.48 17.02; H130 9.90 8.88 18.62; H131 10.02 7.24 16.93", "saddle 1": "Hf97 8.25 9.33 14.72; Hf100 10.78 6.80 14.85; Hf107 11.25 10.98 15.18; O109 10.28 8.83 15.54; O121 8.42 9.11 16.87; H124 7.78 9.18 17.59; Si127 10.03 8.42 17.29; H128 11.18 9.09 17.91; H129 10.62 10.91 16.93; H130 9.34 7.83 18.51; H131 10.57 7.00 16.94", "saddle 2": "Hf97 8.23 9.38 14.77; Hf100 10.80 6.77 14.87; Hf107 11.28 10.96 15.14; O109 10.35 8.80 15.49; O121 8.63 9.72 16.81; H124 9.57 10.54 16.91; Si127 9.79 8.40 17.10; H128 10.49 8.88 18.31; H129 10.48 10.94 16.99; H130 8.68 7.41 17.35; H131 10.78 7.11 16.94", "the path's end": "Hf97 8.26 9.29 14.79; Hf100 10.75 6.88 14.85; Hf107 11.27 10.85 15.05; O109 10.34 8.96 15.32; O121 8.15 8.57 16.73; H124 10.82 11.55 17.36; Si127 9.28 8.10 17.79; H128 10.05 9.20 18.39; H129 11.19 10.92 17.55; H130 8.63 7.31 18.87; H131 10.31 7.15 17.20"}, "notes_on_the_results": {"doubts": ["In the adsorbed state the Si has already bonded to a lattice O, and two of its H atoms bridge to Hf.", "At saddle 1 none of the step's own bonds is clearly forming or breaking: each is either well beyond a bond's length or little changed by the unstable mode, in which H130 moves most. So it's either a very loose saddle or that of another motion on the way, such as a group's turning. Values that rest on it are this path's, and a better path may lie lower."]}, "run_times": ["search for the step's paths with the learned potential PET-MAD and D3(BJ), 2 runs (131 atoms): 9,462 to 11,536 s each on 16 vCPUs (AMD EPYC, Intel Xeon).", "first guesses at the step's saddles with the learned potential PET-MAD and D3(BJ), 2 runs (131 atoms): 317 to 428 s each on 16 vCPUs (AMD EPYC, Intel Xeon).", "searches for saddles and their ends with a learned potential, and not DFT, 6 runs (131 atoms): 17 to 442 s each on one shared H100.", "turning groups about their bonds, with no energies, 2 runs: 3 s each on 4 vCPUs (AMD EPYC, Intel Xeon).", "relaxations with a learned potential, and not DFT, 3 runs (129 to 131 atoms): 31 to 41 s each on one shared H100.", "checks of the proposed structures with the learned potential PET-MAD and D3(BJ), 3 runs (131 atoms): 39 to 368 s each on 8 vCPUs (AMD EPYC, Intel Xeon).", "r²SCAN+rVV10 relaxation in VASP, with the learned potential PET-MAD choosing the steps (126 atoms): 1,140 s on 16 vCPUs (Intel Xeon).", "r²SCAN+rVV10 single point in VASP, after a rough start in RPBE, 28 runs (126 to 131 atoms): 323 to 3,307 s each on 32 vCPUs (AMD EPYC, Intel Xeon).", "r²SCAN+rVV10 relaxation of a molecule in VASP, with the learned potential PET-MAD choosing the steps, 3 runs (2 to 5 atoms): 75 to 155 s each on 8 vCPUs (AMD EPYC).", "r²SCAN+rVV10 single point of a molecule in VASP, after a rough start in RPBE, 3 runs (2 to 5 atoms): 85 to 141 s each on 8 vCPUs (AMD EPYC, Intel Xeon).", "r²SCAN+rVV10 search for saddles and their ends in VASP, with the learned potential PET-MAD choosing the steps, 2 runs (131 atoms): 25,024 to 25,556 s each on 32 vCPUs (AMD EPYC).", "r²SCAN+rVV10 relaxation in VASP, with the learned potential PET-MAD choosing the steps, 14 runs (129 to 131 atoms): 533 to 1,513 s each on 32 vCPUs (AMD EPYC, Intel Xeon).", "r²SCAN+rVV10 relaxation in VASP, by a preconditioned L-BFGS (131 atoms): 2,069 s on 32 vCPUs (AMD EPYC).", "search for the lowest product with the learned potential PET-MAD and D3(BJ) (131 atoms): 409 s on 16 vCPUs (Intel Xeon).", "relaxations with the learned potential PET-MAD and D3(BJ) (129 atoms): 116 s on 16 vCPUs (AMD EPYC).", "rev-vdW-DF2 single point in VASP, after a rough start in RPBE, 11 runs (126 to 131 atoms): 319 to 1,303 s each on 16 vCPUs (AMD EPYC, Intel Xeon).", "RPBE single point in VASP, after a rough start in RPBE, 11 runs (126 to 131 atoms): 260 to 979 s each on 16 vCPUs (AMD EPYC, Intel Xeon).", "HSE06-D3(BJ) single point in VASP, after a rough start in RPBE, 11 runs (126 to 131 atoms): 1,432 to 5,397 s each on 32 vCPUs (AMD EPYC, Intel Xeon).", "rev-vdW-DF2 single point of a molecule in VASP, after a rough start in RPBE, 3 runs (2 to 5 atoms): 31 to 52 s each on 8 vCPUs (AMD EPYC, Intel Xeon).", "RPBE single point of a molecule in VASP, after a rough start in RPBE, 3 runs (2 to 5 atoms): 15 to 25 s each on 8 vCPUs (AMD EPYC, Intel Xeon).", "HSE06-D3(BJ) single point of a molecule in VASP, after a rough start in RPBE, 3 runs (2 to 5 atoms): 16 to 36 s each on 8 vCPUs (AMD EPYC, Intel Xeon).", "r²SCAN+rVV10 force constants by finite differences in VASP, 10 runs (126 to 131 atoms): 3,123 to 9,320 s each on 32 vCPUs (AMD EPYC, Intel Xeon).", "r²SCAN+rVV10 force constants by finite differences in VASP, 3 runs (2 to 5 atoms): 183 to 899 s each on 8 vCPUs (AMD EPYC, Intel Xeon)."]}